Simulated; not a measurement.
{"material": "amorphous Bi₆₈Ti₃₂ oxide", "family": "optical oxide films and glasses", "design": {"base": "Bi", "second": "Ti", "second_percent": 32, "third": null, "third_percent": 0, "fourth": null, "fourth_percent": 0}, "nominal_atomic_percent": {"Bi": 25.56, "O": 62.41, "Ti": 12.03}, "method": "One cell of this glass, which learned potentials quenched from the melt and DFT then relaxed. One cell's values scatter about the glass's. Springs kept the hot anions from pairing. So fast a quench leaves more disorder than a real glass has, and the composition may really crystallise or unmix. VASP then calculated the cells in r²SCAN+rVV10 at one k-point, without spin. A cell counts as relaxed if no force is over 0.15 eV/Å. A learned potential proposes how the ions follow a strain or a field, and directions in which it slides are pinned. That can leave one cell's modulus a fifth too high. The moduli are Voigt's averages, an upper bound. Neighbours are counted within 1.32 times the cation's usual distance to its three nearest anions, and their means are over the cations. The mean bond length averages each kind of bond's median. The formation energy is from the elements' crystals and molecules, whose runs had their own cutoff and k-meshes, with no correction. The electrons' responses are plain r²SCAN's. The spectrum is of independent electrons on a finer mesh, with the empty bands raised by HSE06's shift. Tauc's line is fitted where α is 30,000 to 200,000 per cm, and no gap is given where it ends well below the cells' lowest transitions. The index is at 633 nm, from ε∞ in a finite field, with that spectrum's dispersion.", "check_against_measurements": {"summary": "Against measurements on dense films and bulk glasses of oxides and oxynitrides, this method's mean error, and its root-mean-square error in a change, were: density 1% low and 5% (45 cases); Young's modulus 18% low and 21% (29 cases); index 1% high and 3% (34 cases); dielectric constant κ 3% low and 37% (76 cases); Tauc gap 13% low and 23% (31 cases, and 1 with no value). Over amorphous materials of all sorts, they were 1% high and 2% for 50 bond lengths, and 1% high and 13% for 53 coordination numbers. No formation energy or thermal conductivity was compared.", "properties": {"density": {"bar": "met", "least_change_taken_as_resolved": "12%"}, "Young's modulus": {"bar": "missed, with an error in a change of 21% (23% among films), against a bar of 11% and 64% for predicting no change", "least_change_taken_as_resolved": "26%"}, "refractive index": {"bar": "missed, with an error in a change of 4.1% among films, against a bar of 3.5% and 19% for predicting no change", "least_change_taken_as_resolved": "7%"}, "dielectric constant κ": {"bar": "missed, with an error in a change of 37% (45% among films), against a bar of 15% and 90% for predicting no change", "least_change_taken_as_resolved": "57%"}, "Tauc gap": {"bar": "missed, with an error in a change of 23%, against a bar of 9% and 39% for predicting no change", "least_change_taken_as_resolved": "26%"}, "mean bond length": {"bar": "missed, with an error in a change of 2.7% among films, against a bar of 2% and 22% for predicting no change", "least_change_taken_as_resolved": "4%"}, "mean coordination number": {"bar": "missed, with an error in a change of 13% (15% among films), against a bar of 10% and 69% for predicting no change", "least_change_taken_as_resolved": "17%"}}}, "atoms_in_the_cell": {"Bi": 26, "O": 63, "Ti": 12}, "density_g_per_cm3": 7.334, "youngs_modulus_gpa": 54.659, "mean_coordination": 5.368, "mean_bond_length_angstrom": 2.183, "formation_energy_ev_per_atom": -2.018, "bulk_modulus_gpa": 41.178, "shear_modulus_gpa": 21.372, "failures": [], "structure_from_the_learned_potential": {"cubic_cell_side_angstrom": 11.799, "positions_angstrom": {"Bi": [[5.426, 11.431, 7.716], [6.397, 7.981, 7.679], [10.081, 11.529, 9.575], [10.404, 7.897, 11.512], [10.471, 4.287, 9.609], [8.897, 11.106, 1.949], [6.348, 7.605, 3.394], [0.795, 4.356, 6.222], [5.204, 3.641, 0.996], [3.532, 5.873, 4.872], [8.46, 2.115, 11.667], [1.766, 10.045, 11.079], [10.89, 1.834, 3.371], [7.924, 5.435, 11.403], [5.278, 4.211, 8.386], [3.638, 9.502, 5.206], [6.873, 9.819, 11.049], [10.943, 6.753, 3.359], [9.218, 3.332, 6.449], [8.68, 10.95, 6.546], [0.787, 1.619, 11.257], [9.87, 7.025, 7.068], [2.72, 7.251, 1.618], [1.912, 3.678, 2.276], [3.005, 1.584, 5.054], [6.731, 1.916, 4.55]], "O": [[1.758, 0.286, 3.917], [4.274, 7.644, 3.887], [0.472, 4.671, 11.333], [6.47, 9.732, 1.364], [2.366, 0.858, 9.233], [5.589, 5.938, 6.913], [3.358, 11.472, 6.637], [1.044, 6.123, 4.913], [0.603, 6.231, 1.775], [8.417, 8.399, 11.15], [10.085, 9.42, 7.82], [10.997, 8.719, 2.446], [8.804, 2.086, 4.639], [11.036, 3.317, 5.319], [0.195, 11.418, 11.111], [7.116, 0.248, 2.854], [2.822, 7.659, 6.072], [3.699, 5.344, 9.43], [6.767, 3.554, 6.086], [2.775, 0.419, 0.054], [1.123, 9.744, 6.638], [1.305, 8.911, 4.165], [0.222, 7.534, 7.587], [10.76, 5.085, 7.38], [8.249, 4.215, 9.65], [3.711, 3.531, 7.065], [4.741, 7.302, 0.693], [6.74, 0.378, 5.98], [7.104, 7.417, 5.378], [1.57, 3.654, 9.101], [4.346, 2.28, 9.216], [9.165, 0.679, 7.822], [9.765, 3.943, 11.775], [5.642, 5.053, 11.119], [2.618, 6.458, 11.369], [11.139, 3.904, 2.427], [3.028, 3.573, 11.649], [4.971, 9.369, 6.981], [10.064, 6.342, 10.1], [4.047, 11.24, 2.507], [10.38, 1.682, 10.409], [1.37, 10.535, 1.762], [9.495, 1.334, 1.648], [1.708, 1.674, 6.833], [0.033, 9.011, 10.07], [10.736, 11.294, 3.437], [10.822, 7.855, 5.35], [8.716, 5.306, 5.653], [0.82, 1.543, 1.656], [5.874, 9.701, 4.08], [5.427, 1.829, 11.756], [0.011, 11.398, 8.223], [8.272, 11.382, 11.624], [3.252, 5.479, 2.67], [3.36, 2.045, 2.502], [2.16, 10.059, 8.959], [5.96, 5.39, 3.988], [5.439, 7.693, 9.689], [7.293, 10.206, 8.015], [9.778, 6.259, 1.267], [4.986, 11.392, 10.085], [1.908, 3.373, 4.44], [7.354, 3.765, 0.976]], "Ti": [[2.241, 4.732, 10.571], [0.273, 10.042, 3.104], [1.833, 11.466, 7.841], [4.568, 6.583, 10.815], [2.441, 0.405, 2.138], [2.659, 2.506, 8.239], [5.77, 10.778, 2.647], [0.065, 9.312, 8.227], [4.181, 1.044, 10.666], [11.058, 4.935, 0.982], [0.964, 8.033, 5.836], [6.832, 5.414, 5.56]]}}, "structure_relaxed_by_dft": {"cubic_cell_side_angstrom": 11.668, "positions_angstrom": {"Bi": [[5.418, 11.307, 7.58], [6.341, 7.86, 7.513], [9.954, 11.409, 9.414], [10.575, 7.779, 11.488], [10.291, 4.322, 9.498], [8.778, 10.879, 1.769], [6.325, 7.512, 3.242], [0.794, 4.288, 6.239], [5.094, 3.64, 1.105], [3.675, 5.683, 4.876], [8.258, 2.111, 11.54], [1.795, 9.98, 10.934], [10.719, 1.736, 3.37], [7.81, 5.45, 11.34], [5.307, 4.191, 8.378], [3.562, 9.382, 5.092], [6.898, 9.68, 10.805], [10.681, 6.585, 3.444], [9.103, 3.18, 6.464], [8.673, 10.77, 6.338], [0.722, 1.65, 11.075], [9.747, 7.015, 7.002], [2.696, 7.185, 1.717], [1.796, 3.698, 2.278], [3.027, 1.599, 4.967], [6.637, 1.868, 4.408]], "O": [[1.65, 0.347, 3.899], [4.263, 7.494, 3.799], [0.386, 4.728, 11.202], [6.273, 9.634, 1.192], [2.468, 0.784, 9.114], [5.467, 5.851, 6.735], [3.408, 11.367, 6.461], [0.822, 6.034, 4.885], [0.553, 6.111, 1.879], [8.828, 8.893, 11.513], [10.021, 9.385, 7.646], [10.807, 8.558, 2.397], [8.714, 1.971, 4.62], [10.971, 3.086, 5.402], [0.149, 11.306, 10.949], [7.001, 0.242, 2.75], [2.801, 7.467, 5.971], [3.644, 5.317, 9.332], [6.706, 3.473, 6.041], [2.752, 0.394, 0.068], [1.224, 9.654, 6.478], [1.346, 8.734, 4.046], [0.239, 7.457, 7.473], [10.624, 5.047, 7.314], [8.051, 4.283, 9.499], [3.757, 3.441, 7.002], [4.751, 7.109, 0.807], [6.593, 0.291, 5.812], [7.088, 7.309, 5.282], [1.558, 3.589, 9.044], [4.399, 2.273, 9.219], [9.054, 0.701, 7.604], [9.583, 3.958, 11.634], [5.536, 4.913, 11.003], [2.569, 6.503, 11.248], [10.864, 3.854, 2.502], [2.923, 3.647, 11.624], [4.881, 9.244, 6.904], [9.796, 6.404, 9.979], [3.921, 11.103, 2.604], [10.242, 1.729, 10.232], [1.276, 10.398, 1.724], [9.382, 1.287, 1.566], [1.743, 1.654, 6.796], [0.036, 8.954, 9.908], [10.527, 11.091, 3.422], [10.652, 7.932, 5.256], [8.673, 5.185, 5.551], [0.751, 1.523, 1.605], [5.86, 9.557, 3.946], [5.37, 1.77, 0.105], [0.028, 11.342, 8.049], [7.997, 11.441, 11.402], [3.236, 5.345, 2.64], [3.281, 2.044, 2.473], [2.113, 9.936, 8.783], [5.9, 5.243, 3.903], [5.512, 7.53, 9.654], [7.272, 10.035, 7.829], [9.593, 6.196, 1.279], [5.065, 11.176, 10.102], [1.93, 3.414, 4.451], [7.258, 3.785, 1.082]], "Ti": [[2.168, 4.766, 10.482], [0.202, 9.859, 3.067], [1.837, 11.385, 7.638], [4.523, 6.492, 10.75], [2.325, 0.423, 2.119], [2.716, 2.476, 8.208], [5.655, 10.66, 2.539], [0.174, 9.248, 8.084], [4.215, 0.972, 10.618], [10.85, 4.861, 1.036], [0.966, 7.856, 5.703], [6.823, 5.3, 5.458]]}}, "run_times": ["melt and quench on the learned potential PET-MAD-S 1.6 (with VASP's single points, to correct its pressure), 6 runs (96 to 101 atoms): 4,546 to 8,954 s each on 4 vCPUs (AMD EPYC, Intel Xeon).", "r²SCAN+rVV10 relaxation in VASP, 6 runs (96 to 101 atoms): 1,203 to 2,803 s each on 16 vCPUs (AMD EPYC, Intel Xeon).", "r²SCAN response to a field in VASP, 3 runs (96 to 101 atoms): 1,003 to 2,282 s each on 16 vCPUs (AMD EPYC, Intel Xeon).", "r²SCAN response to a field in VASP (again, by damped steps, as the Born charges had missed their sum rule), 2 runs (96 to 101 atoms): 2,536 to 2,795 s each on 16 vCPUs (AMD EPYC).", "r²SCAN+rVV10 force constants in VASP (101 atoms): 1,622 s on 16 vCPUs (Intel Xeon).", "r²SCAN+rVV10 elastic constants in VASP, 6 runs (96 to 101 atoms): 1,454 to 3,145 s each on 16 vCPUs (AMD EPYC).", "HSE06 levels in VASP, 4 runs (96 to 101 atoms): 270 to 385 s each on 16 vCPUs (AMD EPYC, Intel Xeon).", "r²SCAN optical spectrum in VASP, 4 runs (96 to 101 atoms): 720 to 1,417 s each on 16 vCPUs (AMD EPYC).", "r²SCAN response to a field in VASP, with no result: 6,125 s on 16 vCPUs (Intel Xeon).", "r²SCAN response to a field in VASP (again, by damped steps, as the Born charges had missed their sum rule), with no result: 1,749 s on 16 vCPUs (Intel Xeon)."]}